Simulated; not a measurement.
{"material": "amorphous SrO on monolayer MoSe₂", "family": "amorphous insulators on monolayer channels", "design": {"channel": "MoSe2", "host": "Sr", "guest": null, "share": 0.4, "nitrogen": 0}, "what": "one periodic stack of partly crystallised SrO and monolayer MoSe₂, with two interfaces", "formula": "Mo12Sr60H8O64Se24", "method": "A stack is periodic, with one perfect trigonal prismatic sheet of 12 formula units between the two faces of a film of the insulator. The film was melted and quenched alone by the learned potential PET-MAD, with every mass set to 25 u, and four hydrogens on each face, which extra anions balance (two H₂O in an oxide). Restraints kept it within 21 Å, the anions apart, and each hydrogen on an anion near its face. That potential, with D3's dispersion, laid the sheet on the film and set the stack's height. Then r²SCAN+rVV10 relaxed its atoms for up to about eight steps at Γ, and r²SCAN at one other k-point lined up the sheet and the film's middle by the potentials at their atoms. The insulator's edges are medians over 6 cells of the glass alone, which PET-MAD quenched and r²SCAN relaxed. They are from PBE0 with 1/ε∞ of exact exchange, in one snapshot of PET-MAD's zero-point and 300 K vibrations. The sheet is cut from the 2H crystal, as r²SCAN+rVV10 relaxes that. Its edges are the free sheet's in HSE06, each moved as spin–orbit coupling moves r²SCAN's. The code is our DFT code, but for the crystal, the spin–orbit shifts and the glass's ε∞, which are VASP's.", "check_against_measurements": {"summary": "This method failed its check, against 20 barriers for holes by photoemission on MoS₂ and WS₂ of one or more layers. A change of insulator was 1.31 eV off (root mean square), where 0.5 was allowed and predicting no change gives 1.28. The values were 1.0 eV off, and the worst, one each of TiO₂ and ZnO, 2.5 eV. Three changes of channel on silica were 0.95 eV off, against 0.57. Six conduction edges by internal photoemission were from 0.4 eV too low to 1.4 eV too high. These figures are from before hydrogen was tethered to the anions in the melt. The channel's gap, which the barrier for electrons subtracts, is unchecked, as are the density, the permittivity and the bonds.", "properties": {}}, "caveats": ["The barriers rest on the dipoles of the film's faces, which the potential and the assumed amount of hydrogen set, and the standard errors leave that out. The potential feels no long-range field, and nothing keeps a film unpolarised. So a stack's barriers are for the film's middle, between faces whose own can differ by 2 eV. An insulator that is grown on a sheet may meet it quite differently, and its screening of the sheet's gap isn't included.", "A stack has a gap if r²SCAN gives it over 0.3 eV at its one k-point. The others are averaged in, and the mean is unsound if they are the majority.", "By our own rule, a cell is partly crystallised if its cations' strongest Bragg peak is over half a perfect crystal's. Glassy ones have 0.15 to 0.4 of it, and some lie between.", "The hybrid's gaps of these glasses can miss those of real films by about 2 eV either way. Silica's is 9.9 eV against a measured 8.9 (Afanas'ev and Stesmans, 2000).", "The quick quench leaves defects in some films, such as molecules of water, or silicon with under four anions."], "caution": "Some of these results are doubtful; see the notes after them.", "this_stack": {"electron_barrier_ev": 2.327, "hole_barrier_ev": -0.001, "r2scan_gap_at_one_k_point_ev": 0.516}, "mean_of_all_stacks": {"electron_barrier_ev": 2.133, "hole_barrier_ev": 0.194, "percent_with_a_gap": 53.333}, "partly_crystallised": true, "strongest_bragg_peak_of_the_cations": 0.971, "closest_pair_across_without_hydrogen": {"atoms": "Se–O", "angstrom": 2.72}, "hydrogens_on_no_anion": 0, "oxygens_with_two_or_more_hydrogens": 0, "quench_ps": 14.7, "structure_from_learned_potential": {"lattice_angstrom": [[11.46, 0.0, 0.0], [-5.73, 9.924, 0.0], [0.0, 0.0, 27.407]], "sites_fractional": [["Mo", 0.1704, 0.6711, 0.0517], ["Se", 0.8377, 0.3389, 0.9915], ["Se", 0.8374, 0.3389, 0.1118], ["Mo", 0.3378, 0.004, 0.0509], ["Se", 0.0045, 0.6714, 0.9909], ["Se", 0.004, 0.672, 0.1121], ["Mo", 0.1703, 0.1721, 0.051], ["Se", 0.8369, 0.8387, 0.9913], ["Se", 0.8369, 0.8376, 0.1111], ["Mo", 0.3361, 0.5054, 0.0513], ["Se", 0.0026, 0.1712, 0.9912], ["Se", 0.006, 0.1731, 0.1118], ["Mo", 0.5043, 0.8384, 0.0515], ["Se", 0.1701, 0.5058, 0.991], ["Se", 0.171, 0.5049, 0.1123], ["Mo", 0.5036, 0.3385, 0.0509], ["Se", 0.1709, 0.005, 0.9908], ["Se", 0.1716, 0.0054, 0.1107], ["Mo", 0.6699, 0.6714, 0.0511], ["Se", 0.337, 0.339, 0.991], ["Se", 0.3364, 0.3387, 0.1108], ["Mo", 0.8383, 0.006, 0.052], ["Se", 0.5037, 0.6723, 0.9909], ["Se", 0.5029, 0.6704, 0.1116], ["Mo", 0.6714, 0.1717, 0.0512], ["Se", 0.3373, 0.8368, 0.991], ["Se", 0.3374, 0.8381, 0.1118], ["Mo", 0.8381, 0.506, 0.0516], ["Se", 0.5048, 0.1711, 0.9907], ["Se", 0.5032, 0.172, 0.1109], ["Mo", 0.0041, 0.8375, 0.0511], ["Se", 0.6714, 0.5052, 0.9913], ["Se", 0.6697, 0.5048, 0.111], ["Mo", 0.0049, 0.3391, 0.0517], ["Se", 0.672, 0.0049, 0.9916], ["Se", 0.6704, 0.0055, 0.1119], ["O", 0.1324, 0.6175, 0.5923], ["O", 0.884, 0.4908, 0.3249], ["Sr", 0.384, 0.2558, 0.7769], ["O", 0.8812, 0.2408, 0.5941], ["Sr", 0.382, 0.2711, 0.5936], ["O", 0.384, 0.243, 0.6846], ["Sr", 0.6333, 0.3975, 0.6859], ["Sr", 0.1349, 0.874, 0.7799], ["Sr", 0.6287, 0.6429, 0.4074], ["Sr", 0.8944, 0.2945, 0.8731], ["Sr", 0.6318, 0.1211, 0.7836], ["O", 0.8829, 0.2776, 0.7802], ["Sr", 0.1316, 0.3942, 0.5937], ["Sr", 0.1316, 0.6257, 0.3198], ["O", 0.8791, 0.9902, 0.6874], ["O", 0.1317, 0.3812, 0.3249], ["O", 0.1329, 0.8761, 0.6841], ["O", 0.6318, 0.3654, 0.5936], ["O", 0.3813, 0.7389, 0.6861], ["O", 0.5245, 0.9685, 0.9047], ["O", 0.3953, 0.0211, 0.2238], ["O", 0.3685, 0.6938, 0.8693], ["O", 0.1294, 0.1445, 0.7772], ["Sr", 0.8809, 0.5214, 0.4111], ["O", 0.1333, 0.8436, 0.3134], ["Sr", 0.133, 0.6471, 0.5017], ["Sr", 0.6327, 0.8951, 0.501], ["O", 0.6369, 0.1211, 0.3126], ["Sr", 0.6286, 0.8917, 0.688], ["Sr", 0.631, 0.3996, 0.8707], ["O", 0.1324, 0.3625, 0.5034], ["Sr", 0.8826, 0.7708, 0.6864], ["Sr", 0.8819, 0.0209, 0.5943], ["O", 0.1315, 0.116, 0.593], ["O", 0.6327, 0.1145, 0.6869], ["O", 0.3824, 0.9909, 0.5938], ["Sr", 0.6281, 0.889, 0.3142], ["O", 0.6469, 0.8377, 0.2266], ["Sr", 0.6318, 0.3939, 0.5014], ["O", 0.883, 0.7436, 0.5937], ["Sr", 0.635, 0.1442, 0.408], ["Sr", 0.1347, 0.8928, 0.407], ["O", 0.1318, 0.1123, 0.4092], ["Sr", 0.3798, 0.5173, 0.6861], ["Sr", 0.8877, 0.5027, 0.7761], ["Sr", 0.3758, 0.0428, 0.8739], ["Sr", 0.1332, 0.8975, 0.593], ["O", 0.8821, 0.9827, 0.3153], ["Sr", 0.3832, 0.7696, 0.5937], ["O", 0.3769, 0.2197, 0.3191], ["O", 0.6369, 0.4116, 0.7774], ["O", 0.3849, 0.2671, 0.8662], ["O", 0.6365, 0.6151, 0.3175], ["O", 0.8768, 0.2115, 0.2282], ["Sr", 0.3664, 0.7349, 0.7809], ["Sr", 0.3853, 0.0041, 0.3177], ["O", 0.6329, 0.8697, 0.5943], ["Sr", 0.6305, 0.627, 0.7785], ["Sr", 0.6335, 0.3905, 0.3171], ["O", 0.6324, 0.6198, 0.6845], ["O", 0.6317, 0.3619, 0.4116], ["O", 0.3847, 0.0291, 0.7802], ["Sr", 0.8814, 0.2683, 0.6867], ["O", 0.1219, 0.3384, 0.8659], ["Sr", 0.616, 0.8371, 0.8736], ["Sr", 0.6328, 0.6477, 0.5936], ["O", 0.6553, 0.2055, 0.8653], ["O", 0.1274, 0.0807, 0.2337], ["O", 0.3848, 0.9916, 0.4102], ["Sr", 0.8897, 0.278, 0.3176], ["O", 0.8834, 0.7464, 0.4096], ["Sr", 0.1327, 0.651, 0.6834], ["O", 0.8821, 0.4918, 0.6843], ["Sr", 0.3681, 0.2552, 0.2256], ["Sr", 0.1318, 0.1393, 0.686], ["Sr", 0.3842, 0.022, 0.6874], ["O", 0.6146, 0.3666, 0.2302], ["Sr", 0.883, 0.7568, 0.3176], ["O", 0.8893, 0.764, 0.225], ["Sr", 0.8823, 0.0141, 0.4069], ["O", 0.6284, 0.8861, 0.7829], ["Sr", 0.6237, 0.5939, 0.2246], ["O", 0.8719, 0.9912, 0.8728], ["Sr", 0.3835, 0.0229, 0.501], ["O", 0.3823, 0.2419, 0.5021], ["Sr", 0.3761, 0.5282, 0.3114], ["O", 0.3831, 0.4896, 0.4109], ["Sr", 0.8819, 0.2659, 0.5013], ["O", 0.1326, 0.6205, 0.4108], ["Sr", 0.132, 0.1425, 0.5005], ["O", 0.1329, 0.8687, 0.5004], ["O", 0.3819, 0.7531, 0.3228], ["O", 0.6362, 0.6292, 0.8677], ["Sr", 0.8929, 0.0009, 0.2241], ["O", 0.8828, 0.7769, 0.7804], ["O", 0.1307, 0.3598, 0.6844], ["O", 0.3833, 0.493, 0.5939], ["Sr", 0.3834, 0.517, 0.5016], ["Sr", 0.3654, 0.4807, 0.8737], ["Sr", 0.1343, 0.396, 0.4117], ["Sr", 0.8823, 0.7732, 0.5009], ["Sr", 0.6318, 0.1434, 0.5942], ["Sr", 0.1401, 0.8914, 0.2272], ["O", 0.6319, 0.1153, 0.5017], ["O", 0.6332, 0.867, 0.4091], ["O", 0.3789, 0.5146, 0.7789], ["O", 0.8813, 0.9919, 0.5022], ["O", 0.3956, 0.4671, 0.233], ["Sr", 0.6492, 0.1862, 0.2229], ["Sr", 0.1295, 0.3696, 0.7787], ["O", 0.882, 0.2345, 0.4102], ["Sr", 0.8819, 0.9967, 0.7791], ["O", 0.1292, 0.6521, 0.7705], ["Sr", 0.8935, 0.7601, 0.8721], ["O", 0.6343, 0.6172, 0.5017], ["O", 0.8833, 0.4878, 0.5028], ["Sr", 0.3838, 0.7693, 0.4105], ["O", 0.3831, 0.7379, 0.503], ["Sr", 0.1365, 0.1372, 0.8708], ["Sr", 0.1345, 0.1589, 0.3163], ["Sr", 0.8813, 0.5192, 0.5931], ["O", 0.8937, 0.5277, 0.8691], ["Sr", 0.3824, 0.2669, 0.4073], ["O", 0.1292, 0.9205, 0.8654], ["H", 0.8845, 0.7165, 0.1954], ["H", 0.569, 0.8189, 0.2076], ["H", 0.3988, 0.9667, 0.1977], ["H", 0.953, 0.2798, 0.2106], ["H", 0.8758, 0.011, 0.9072], ["H", 0.3434, 0.7396, 0.8928], ["H", 0.988, 0.5793, 0.8774], ["H", 0.59, 0.0644, 0.8949]]}, "structure_after_r2scan": {"lattice_angstrom": [[11.46, 0.0, 0.0], [-5.73, 9.924, 0.0], [0.0, 0.0, 27.407]], "sites_fractional": [["Mo", 0.1945, 0.6833, 0.052], ["Se", 0.8629, 0.3525, 0.9909], ["Se", 0.8615, 0.3519, 0.1118], ["Mo", 0.3622, 0.0173, 0.0502], ["Se", 0.0295, 0.685, 0.9904], ["Se", 0.0284, 0.685, 0.1124], ["Mo", 0.1957, 0.1848, 0.0509], ["Se", 0.8619, 0.852, 0.9909], ["Se", 0.8615, 0.8507, 0.1113], ["Mo", 0.361, 0.5182, 0.0513], ["Se", 0.0279, 0.1848, 0.9905], ["Se", 0.0309, 0.1859, 0.1125], ["Mo", 0.5292, 0.8518, 0.0511], ["Se", 0.1945, 0.5181, 0.9904], ["Se", 0.1958, 0.5172, 0.1129], ["Mo", 0.5285, 0.3518, 0.0505], ["Se", 0.195, 0.0179, 0.9897], ["Se", 0.1971, 0.0188, 0.1113], ["Mo", 0.6938, 0.6836, 0.0507], ["Se", 0.3615, 0.352, 0.99], ["Se", 0.3624, 0.3525, 0.1117], ["Mo", 0.8626, 0.0195, 0.0521], ["Se", 0.5279, 0.6848, 0.9902], ["Se", 0.5275, 0.6835, 0.1119], ["Mo", 0.6952, 0.1843, 0.0507], ["Se", 0.3615, 0.8488, 0.9904], ["Se", 0.3624, 0.8516, 0.1117], ["Mo", 0.8617, 0.519, 0.0513], ["Se", 0.5292, 0.1843, 0.9895], ["Se", 0.5277, 0.1848, 0.1108], ["Mo", 0.0297, 0.8516, 0.051], ["Se", 0.6959, 0.5186, 0.9899], ["Se", 0.6936, 0.5169, 0.1118], ["Mo", 0.0297, 0.3519, 0.0515], ["Se", 0.6958, 0.0178, 0.9904], ["Se", 0.6946, 0.0188, 0.1122], ["O", 0.1255, 0.6124, 0.5924], ["O", 0.877, 0.4846, 0.3246], ["Sr", 0.378, 0.2517, 0.7766], ["O", 0.8743, 0.2366, 0.5942], ["Sr", 0.375, 0.2675, 0.5932], ["O", 0.3774, 0.2391, 0.6853], ["Sr", 0.6265, 0.3951, 0.6853], ["Sr", 0.1297, 0.871, 0.7801], ["Sr", 0.6209, 0.6396, 0.4074], ["Sr", 0.8893, 0.2929, 0.8712], ["Sr", 0.6267, 0.1179, 0.7819], ["O", 0.8774, 0.2756, 0.7808], ["Sr", 0.125, 0.3908, 0.5935], ["Sr", 0.1243, 0.6246, 0.3203], ["O", 0.872, 0.9846, 0.688], ["O", 0.1254, 0.3741, 0.3243], ["O", 0.1267, 0.8737, 0.6849], ["O", 0.6247, 0.3615, 0.5937], ["O", 0.3744, 0.734, 0.6866], ["O", 0.5298, 0.9769, 0.9137], ["O", 0.389, 0.0211, 0.2228], ["O", 0.3644, 0.6946, 0.8697], ["O", 0.1228, 0.1391, 0.7784], ["Sr", 0.8736, 0.5179, 0.4113], ["O", 0.1266, 0.8429, 0.3129], ["Sr", 0.1259, 0.6433, 0.5017], ["Sr", 0.6257, 0.8919, 0.5009], ["O", 0.6292, 0.1197, 0.3118], ["Sr", 0.6219, 0.8883, 0.6869], ["Sr", 0.6256, 0.3964, 0.8695], ["O", 0.1255, 0.359, 0.5029], ["Sr", 0.8761, 0.7666, 0.6858], ["Sr", 0.875, 0.0175, 0.5939], ["O", 0.1246, 0.1114, 0.593], ["O", 0.6265, 0.1112, 0.6873], ["O", 0.3756, 0.9867, 0.5941], ["Sr", 0.6202, 0.8875, 0.3149], ["O", 0.6387, 0.8382, 0.2253], ["Sr", 0.6244, 0.3914, 0.5012], ["O", 0.876, 0.7386, 0.594], ["Sr", 0.6282, 0.1429, 0.4086], ["Sr", 0.1275, 0.8894, 0.4082], ["O", 0.1247, 0.1072, 0.4084], ["Sr", 0.3728, 0.5129, 0.6854], ["Sr", 0.8821, 0.5016, 0.7753], ["Sr", 0.3746, 0.0395, 0.8733], ["Sr", 0.1263, 0.8943, 0.5926], ["O", 0.8743, 0.9786, 0.3145], ["Sr", 0.3762, 0.7664, 0.5933], ["O", 0.3706, 0.2222, 0.317], ["O", 0.6297, 0.4083, 0.7786], ["O", 0.3791, 0.2614, 0.8675], ["O", 0.6276, 0.6095, 0.3156], ["O", 0.8693, 0.2058, 0.2267], ["Sr", 0.3591, 0.7294, 0.7797], ["Sr", 0.3776, 0.0043, 0.3183], ["O", 0.6259, 0.8646, 0.5943], ["Sr", 0.6241, 0.6236, 0.7782], ["Sr", 0.6285, 0.3889, 0.3171], ["O", 0.6254, 0.616, 0.6854], ["O", 0.6238, 0.3596, 0.4104], ["O", 0.3793, 0.026, 0.7817], ["Sr", 0.8756, 0.267, 0.6858], ["O", 0.1169, 0.3347, 0.8669], ["Sr", 0.6091, 0.8382, 0.8733], ["Sr", 0.6258, 0.6441, 0.5933], ["O", 0.6482, 0.1996, 0.8656], ["O", 0.119, 0.0764, 0.2322], ["O", 0.378, 0.9879, 0.4092], ["Sr", 0.8836, 0.2742, 0.318], ["O", 0.8757, 0.7407, 0.4091], ["Sr", 0.1265, 0.65, 0.6828], ["O", 0.8754, 0.4894, 0.6848], ["Sr", 0.3605, 0.2529, 0.2262], ["Sr", 0.1248, 0.1342, 0.6853], ["Sr", 0.3777, 0.0193, 0.6866], ["O", 0.6081, 0.3662, 0.2278], ["Sr", 0.8763, 0.7565, 0.3188], ["O", 0.8831, 0.7569, 0.2244], ["Sr", 0.8752, 0.0122, 0.4078], ["O", 0.6209, 0.8849, 0.7841], ["Sr", 0.6196, 0.5951, 0.2246], ["O", 0.8657, 0.9858, 0.8735], ["Sr", 0.3765, 0.0191, 0.501], ["O", 0.3751, 0.2374, 0.5014], ["Sr", 0.3676, 0.5237, 0.3104], ["O", 0.3758, 0.487, 0.4099], ["Sr", 0.8753, 0.2638, 0.5014], ["O", 0.1253, 0.6164, 0.4102], ["Sr", 0.1252, 0.1401, 0.5005], ["O", 0.1258, 0.8636, 0.5003], ["O", 0.3749, 0.7461, 0.3223], ["O", 0.6286, 0.6284, 0.8691], ["Sr", 0.8835, 0.9951, 0.2249], ["O", 0.8766, 0.7723, 0.7819], ["O", 0.1239, 0.3541, 0.6851], ["O", 0.3764, 0.4881, 0.594], ["Sr", 0.3761, 0.5148, 0.5015], ["Sr", 0.3608, 0.4788, 0.8722], ["Sr", 0.1275, 0.3946, 0.4116], ["Sr", 0.8749, 0.769, 0.5009], ["Sr", 0.625, 0.1409, 0.5938], ["Sr", 0.1336, 0.8882, 0.2271], ["O", 0.625, 0.1114, 0.5012], ["O", 0.6265, 0.8633, 0.4081], ["O", 0.3721, 0.5091, 0.7801], ["O", 0.8744, 0.9875, 0.5017], ["O", 0.389, 0.4692, 0.2282], ["Sr", 0.6438, 0.1831, 0.2244], ["Sr", 0.1231, 0.3627, 0.7779], ["O", 0.8749, 0.2315, 0.4095], ["Sr", 0.8747, 0.9913, 0.7784], ["O", 0.1229, 0.651, 0.7703], ["Sr", 0.8864, 0.7559, 0.8716], ["O", 0.6266, 0.6133, 0.5012], ["O", 0.8755, 0.4841, 0.5024], ["Sr", 0.3769, 0.7662, 0.4106], ["O", 0.3761, 0.7349, 0.5027], ["Sr", 0.1302, 0.132, 0.8696], ["Sr", 0.1257, 0.1538, 0.317], ["Sr", 0.8746, 0.5163, 0.5927], ["O", 0.8875, 0.5242, 0.87], ["Sr", 0.3749, 0.2661, 0.4074], ["O", 0.1257, 0.9156, 0.8678], ["H", 0.8781, 0.6847, 0.2046], ["H", 0.5502, 0.8051, 0.2117], ["H", 0.3946, 0.9596, 0.2001], ["H", 0.9529, 0.2763, 0.2134], ["H", 0.871, 0.0094, 0.9075], ["H", 0.3166, 0.7221, 0.8914], ["H", 0.9833, 0.5776, 0.8759], ["H", 0.5928, 0.0704, 0.9002]]}, "definitions": "The barrier for holes is the channel's valence edge less the insulator's, and that for electrons is the insulator's conduction edge less the channel's. By our own rule, the glass's valence edge passes over one filled level for every 20 anions, which in oxides usually puts it 0.2 to 0.7 eV under the highest, and with nitrogen can put it further. Its conduction edge passes over up to as many empty levels that are spread over fewer than ten atoms.", "notes_on_the_results": {"caveats": ["Half or more of this design's stacks partly crystallised, so its mean barriers aren't those of a wholly amorphous insulator."]}, "run_times": ["r²SCAN and HSE06 on the channel in our DFT code, 2 runs (3 to 12 atoms): 10 to 58 s each on 16 vCPUs (AMD EPYC).", "melt, quench and vibrations of the glass with PET-MAD, 6 runs (100 atoms): 852 to 1,405 s each on 4 vCPUs (AMD EPYC, Intel Xeon).", "r²SCAN relaxation of the glass in our DFT code, 6 runs (100 atoms): 129 to 1,080 s each on 16 vCPUs (AMD EPYC, Intel Xeon).", "levels of the glass in our DFT code, once with HSE06 and twice with dielectric-dependent PBE0, 6 runs (100 atoms): 289 to 394 s each on 16 vCPUs (AMD EPYC, Intel Xeon).", "melt and quench of the film with PET-MAD, 16 runs (132 atoms): 1,066 to 2,037 s each on 4 vCPUs (AMD EPYC, Intel Xeon).", "relaxation of the sheet on the film with PET-MAD and D3, 16 runs (168 atoms): 141 to 569 s each on 4 vCPUs (AMD EPYC, Intel Xeon).", "r²SCAN+rVV10 relaxation of the stack in our DFT code, 15 runs (168 atoms): 93 to 195 s each on 16 vCPUs (AMD EPYC, Intel Xeon).", "r²SCAN+rVV10 relaxation of the stack in our DFT code, with no result as it stopped with an error, 2 runs: 279 to 289 s each on 16 vCPUs (AMD EPYC, Intel Xeon)."]}